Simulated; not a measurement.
{"formula": "C12H12Eu2O16", "space_group": "P-1", "property": "electric field gradients and quadrupole couplings", "method": {"name": "r²SCAN+rVV10", "program": "dft", "known_error": "In our tests on 74 crystals, none a known magnet or with a U, 83 quadrupole couplings lay typically 10% from the measured ones, but small ones can be far off, and in four salts with nearly degenerate d orbitals Fe's Mössbauer splittings were mostly 1.6 to 3 times too large."}, "notes": ["The gradients are for atoms at rest. Vzz is the tensor's principal value of largest size. A coupling is the size of eQVzz/h, for the isotope's tabulated quadrupole moment Q (Stone, IAEA, INDC(NDS)-0833, 2021). A site's number counts its element's sites in the structure's order.", "Spin–orbit coupling is left out, which can move the gradients at and beside Eu. In our tests it moved some heavy elements' by next to nothing, and Bi's in Bi₂Se₃ by over half.", "The gradients are those of the magnetic state, whose order, uneven filling of the orbitals or slight distortion can give a site a gradient or an asymmetry that the structure's symmetry forbids. Where it makes a site's atoms differ, the largest is given. An NQR line leaves out the hyperfine field of that order, which would split it.", "Our tests had no ²H. Where water or a CH₃, NH₃ or NH₄ group turns, a measured coupling is an average, and can be far smaller.", "The remaining notes are on the crystal's structure and ground state.", "r²SCAN puts Eu's filled 4f levels too high, which narrows the gap of a compound of divalent Eu or closes it, and its volume can be 5% too small. It also binds trivalent Eu too weakly, by about 0.6 eV for each Eu atom beyond its usual error, in our test against measurement.", "Beside the open 4f shell of trivalent Ce, Eu or Yb, the gap in r²SCAN+rVV10 usually opens at the 4f levels, and was 4 to 8 times too narrow in our tests on five oxides.", "r²SCAN+rVV10 can choose the wrong magnetic order, or give one to a crystal that really has none."], "caution": "Some of these results are doubtful; see the notes after them.", "structure": {"cell": {"a": 5.94, "b": 8.694, "c": 9.442, "alpha": 64, "beta": 78.25, "gamma": 86.85}, "sites": [["Eu", "2i", 0.0534, 0.251, 0.1603], ["H", "2i", 0.1404, 0.3224, 0.643], ["H", "2i", 0.164, 0.8597, 0.0468], ["H", "2i", 0.2844, 0.9408, 0.5265], ["H", "2i", 0.3462, 0.7391, 0.0108], ["H", "2i", 0.3163, 0.7872, 0.3153], ["H", "2i", 0.4112, 0.9357, 0.662], ["C", "2i", 0.2589, 0.3697, 0.3364], ["C", "2i", 0.2483, 0.9164, 0.27], ["C", "2i", 0.297, 0.4015, 0.5811], ["C", "2i", 0.3142, 0.4132, 0.8345], ["C", "2i", 0.384, 0.4364, 0.4211], ["C", "2i", 0.4118, 0.4646, 0.6603], ["O", "2i", 0.0738, 0.2822, 0.4081], ["O", "2i", 0.119, 0.959, 0.1701], ["O", "2i", 0.1575, 0.4977, 0.8769], ["O", "2i", 0.1996, 0.7893, 0.9876], ["O", "2i", 0.2739, 0.8979, 0.6425], ["O", "2i", 0.3027, 0.0202, 0.32], ["O", "2i", 0.3469, 0.4052, 0.1904], ["O", "2i", 0.3707, 0.2726, 0.9366]], "relaxed_in": "r²SCAN+rVV10", "starting_structure": "a measured one from the Crystallography Open Database"}, "values": {"sites": {"Eu": {"Vzz_1e21_V_per_m2": null}, "H1": {"Vzz_1e21_V_per_m2": 2.81, "asymmetry": 0.06, "isotope": "2H", "quadrupole_coupling_size_MHz": 0.194, "highest_NQR_line_MHz": 0.148}, "H2": {"Vzz_1e21_V_per_m2": 3.22, "asymmetry": 0.16, "isotope": "2H", "quadrupole_coupling_size_MHz": 0.222, "highest_NQR_line_MHz": 0.176}, "H3": {"Vzz_1e21_V_per_m2": 3.42, "asymmetry": 0.15, "isotope": "2H", "quadrupole_coupling_size_MHz": 0.236, "highest_NQR_line_MHz": 0.186}, "H4": {"Vzz_1e21_V_per_m2": 3.75, "asymmetry": 0.12, "isotope": "2H", "quadrupole_coupling_size_MHz": 0.259, "highest_NQR_line_MHz": 0.202}, "H5": {"Vzz_1e21_V_per_m2": 2.57, "asymmetry": 0.06, "isotope": "2H", "quadrupole_coupling_size_MHz": 0.178, "highest_NQR_line_MHz": 0.136}, "H6": {"Vzz_1e21_V_per_m2": 3.64, "asymmetry": 0.13, "isotope": "2H", "quadrupole_coupling_size_MHz": 0.252, "highest_NQR_line_MHz": 0.197}, "C1": {"Vzz_1e21_V_per_m2": 3.6, "asymmetry": 0.27}, "C2": {"Vzz_1e21_V_per_m2": 4.45, "asymmetry": 0.49}, "C3": {"Vzz_1e21_V_per_m2": 3.17, "asymmetry": 0.15}, "C4": {"Vzz_1e21_V_per_m2": 4.13, "asymmetry": 0.34}, "C5": {"Vzz_1e21_V_per_m2": 2.5, "asymmetry": 0.31}, "C6": {"Vzz_1e21_V_per_m2": 2.6, "asymmetry": 0.35}, "O1": {"Vzz_1e21_V_per_m2": -11.6, "asymmetry": 0.56, "Vzz_axis": "along c", "isotope": "17O", "quadrupole_coupling_size_MHz": 7.16, "highest_NQR_line_MHz": 2.03}, "O2": {"Vzz_1e21_V_per_m2": -10.6, "asymmetry": 0.57, "Vzz_axis": "along b", "isotope": "17O", "quadrupole_coupling_size_MHz": 6.55, "highest_NQR_line_MHz": 1.86}, "O3": {"Vzz_1e21_V_per_m2": -10.8, "asymmetry": 0.89, "Vzz_axis": "at 89° to its shortest bond (to C)", "isotope": "17O", "quadrupole_coupling_size_MHz": 6.68, "highest_NQR_line_MHz": 1.8}, "O4": {"Vzz_1e21_V_per_m2": -13.8, "asymmetry": 0.73, "Vzz_axis": "at 90° to the line to its nearest atom, an H", "isotope": "17O", "quadrupole_coupling_size_MHz": 8.52, "highest_NQR_line_MHz": 2.36}, "O5": {"Vzz_1e21_V_per_m2": -13.7, "asymmetry": 0.78, "Vzz_axis": "at 90° to the line to its nearest atom, an H", "isotope": "17O", "quadrupole_coupling_size_MHz": 8.47, "highest_NQR_line_MHz": 2.32}, "O6": {"Vzz_1e21_V_per_m2": -10.7, "asymmetry": 0.72, "Vzz_axis": "at 90° to its shortest bond (to C)", "isotope": "17O", "quadrupole_coupling_size_MHz": 6.63, "highest_NQR_line_MHz": 1.84}, "O7": {"Vzz_1e21_V_per_m2": -9.76, "asymmetry": 0.82, "Vzz_axis": "at 86° to its shortest bond (to C)", "isotope": "17O", "quadrupole_coupling_size_MHz": 6.04, "highest_NQR_line_MHz": 1.65}, "O8": {"Vzz_1e21_V_per_m2": -11.0, "asymmetry": 0.63, "Vzz_axis": "at 86° to its shortest bond (to C)", "isotope": "17O", "quadrupole_coupling_size_MHz": 6.8, "highest_NQR_line_MHz": 1.91}}}, "ground_state": {"method": "r²SCAN+rVV10", "program": "dft", "energy_above_hull_meV_per_atom": 105, "magnetic_order": "ferromagnetic", "kind_of_order_is_decided_in_this_method": false}, "notes_on_the_results": {"notes": ["In 10²¹ V/m², Vzz comes out as −4.97 (asymmetry 0.62) at Eu. That isn't given as a value, since the f shell isn't half full, and this calculation can't be relied on for which of its orbitals are filled.", "By Löwdin's projections, O1's p orbital along the axis of Vzz holds 1.79 electrons, and the two across it 1.51 each on average; O4's p orbital along the axis of Vzz holds 1.92 electrons, and the two across it 1.56 each on average; O5's p orbital along the axis of Vzz holds 1.92 electrons, and the two across it 1.56 each on average. These counts move charge from anions to cations, so they compare only between sites with like neighbours, and to about 0.03 electron. In our tests such counts followed large changes of a gradient, but not always those of about 10%.", "Where the asymmetry is near 1, Vzz's sign and axis say little.", "The remaining notes are on the crystal's structure and ground state.", "Its Eu has a moment of about 6 μB, which marks it as trivalent, or nearly so. The real trivalent ion has no moment in its ground state, since its orbital moment, which is left out here, cancels its spin. r²SCAN+rVV10 also puts its one empty majority-spin 4f level at or just above the Fermi level, which closes any real gap or makes it far too narrow.", "The magnetic order is undecided, since the lowest states are too close to rank with confidence."]}, "run_times": {"this_property": ["r²SCAN+rVV10 single point with electric field gradients (42 atoms, 96 k-points, spin-polarised): 75 s on 16 vCPUs (AMD EPYC).", "r²SCAN+rVV10 single point (42 atoms, 96 k-points, spin-polarised): 2.5 min on 16 vCPUs (AMD EPYC).", "Together these used 60 vCPU-minutes."]}}